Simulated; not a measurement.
{"formula": "Ga2SnCl8", "space_group": "C2/m", "property": "Mössbauer parameters", "of": {"nucleus": "119Sn"}, "method": {"name": "r²SCAN+rVV10", "program": "dft", "known_error": "In our tests its isomer shifts missed 27 measured ones by 0.12 mm/s on average, and its splittings were typically a quarter off, and too large for tin(II)."}, "notes": ["The parameters are for atoms at rest. Velocities are for the γ ray of 23.87 keV. The splitting has the sign of eQVzz, for the excited level's tabulated quadrupole moment Q of −132 mb (Stone, IAEA, INDC(NDS)-0833, 2021).", "The isomer shift is against CaSnO₃ or SnO₂, from the density at the nucleus by a straight line that is fitted to the measured shifts of 27 sites. How well it ranks similar crystals hasn't been tested.", "Spin–orbit coupling is left out, which can move the gradients at and beside Sn. In our tests it moved some heavy elements' by next to nothing, and Bi's in Bi₂Se₃ by over half.", "Where the asymmetry is near 1, the signs and Vzz's axis say little.", "The remaining notes are on the crystal's structure and ground state.", "The gap of a halide in r²SCAN+rVV10 is typically 25 to 35% too narrow, by our tests."], "caution": "The crystal's structure or ground state is in some doubt; see the notes after the results.", "structure": {"cell": {"a": 12.596, "b": 7.322, "c": 6.787, "beta": 103.71}, "sites": [["Ga", "4i", 0.2033, 0, 0.6799], ["Sn", "2a", 0, 0, 0], ["Cl", "4i", 0.1761, 0, 0.3453], ["Cl", "4i", 0.3774, 0, 0.7898], ["Cl", "8j", 0.1169, 0.2325, 0.7762]], "relaxed_in": "r²SCAN+rVV10", "starting_structure": "a calculated one, made by putting other elements into a structure from the Materials Project or the Crystallography Open Database and relaxing it with the learned potential PET-OMat"}, "values": {"sites": {"Sn": {"isomer_shift_mm_per_s": 4.38, "quadrupole_splitting_mm_per_s": 0.46, "Vzz_1e21_V_per_m2": -5.02, "asymmetry": 0.83, "Vzz_axis": "at 72° to its shortest bond (to Cl)"}}}, "ground_state": {"method": "r²SCAN+rVV10", "program": "dft", "energy_above_hull_meV_per_atom": 26, "magnetic_order": "none"}, "notes_on_the_results": {"notes": ["By Löwdin's projections, Sn's valence shell holds 1.96 s and 1.20 p electrons, of which the p orbital along the axis of Vzz holds 0.44 electrons, and the two across it 0.38 each on average. These counts move charge from anions to cations, so they compare only between sites with like neighbours, and to about 0.03 electron. In our tests an imbalance of under 0.2 electron followed the gradient poorly. In a few test crystals an s electron was worth about +3.6 mm/s of shift, and a p electron −0.4.", "The remaining notes are on the crystal's structure and ground state.", "The crystal's relaxation moved far from the starting structure.", "The crystal lies 26 meV per atom above another structure of this formula, one from Alexandria in space group C2/c."]}, "run_times": {"this_property": ["r²SCAN+rVV10 single point with electric field gradients (11 atoms, 135 k-points): 6 s on 16 vCPUs (Intel Xeon).", "r²SCAN+rVV10 single point (11 atoms, 135 k-points): 12 s on 16 vCPUs (Intel Xeon).", "Together these used 4.8 vCPU-minutes."]}}